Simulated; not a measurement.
{"property": "binding energies and charge levels of a defect pair", "host": "zinc-blende GaAs", "formula": "GaAs", "space_group": "F-43m", "defect": "Zn on a site of Ga next to an interstitial H", "symbol": "Zn_Ga–H_i", "method": "The defects' values and the gaps are calculated by DFT, and not measured. The main ones are the hybrid HSE06's, with r²SCAN's beside them where those were obtained. The program is the DFT code, a plane-wave PAW code, at 420 eV, with one mean-value k-point in each supercell. In every functional the cell is held at r²SCAN's lattice, and the host's sites and the distances between them are r²SCAN's. At each charge r²SCAN relaxed many starts in the small cell (sites, bonds made or broken, spins and random moves), and the best of those in the main cell. HSE06 then relaxed the best few at the charges that might be stable, with further starts where a carrier might settle on one atom. In the main cell the lowest states' energies add r²SCAN's change from that k-point to a 2×2×2 mesh. Charged cells have Kumagai and Oba's correction (Phys. Rev. B 89, 195205), by our own code, with the static permittivity. Band edges are the perfect crystal's in the same functional, a hybrid's from a coarse mesh plus r²SCAN's change to a fine one, and they aren't shifted to the measured gap. As a check of the size, r²SCAN's lowest structures were relaxed again in the large cell. There is no spin–orbit coupling, dispersion term or vibrational energy. Each run's spin is collinear and fixed. Open shells with no net spin were tried only on dangling bonds in a covalent crystal, or where some moments had turned over by themselves. Holes on separate anions were mostly tried only with parallel spins, so their net spin is undecided.", "known_error": "Against 60 measured levels of pairs, most of them in Si and none a deep one in an oxide, this method's HSE06 missed by 0.09 eV on average and by at most 0.42, so close levels or spins may be in the wrong order, and 14 of the 60 came out metastable or at or beyond a band's edge. Against 18 measured binding energies HSE06 missed by 0.21 eV on average and by at most 0.74, nearly always binding too strongly. Other functionals' values weren't checked against measurements. Levels in wide-gap oxides and nitrides are probably less sure, since they move with the share of exact exchange. The large cell moved about 95% of r²SCAN's levels and bindings by 0.09 eV or less, though it tends to move a layered host's further. Searching 61 defects again, with three times the random moves, found a lower state in HSE06 for 5 of them, by 0.2 to 0.5 eV, and at 7 of 183 stable charges.", "definitions": "The two parts are nearest neighbours of their kinds of site, and an interstitial lies beside its partner or on an atom beside it. A binding energy is the separate parts' energy less the pair's, so it's positive where they attract. At a fixed charge the parts share it in the cheapest way that their counted states allow, which may leave a hole (h⁺) or an electron (e⁻) to the crystal. At a given Fermi level each has its own stable charge, and electrons come and go at that level. A neutral defect is the lowest of its neutral state and its charged ones with their carriers given to the crystal, at the band's edge or self-trapped. Each charge has the lowest sites, shape and spin that were found for it, so a level may join states on unlike sites. Levels are thermodynamic. Stable charges, structures and unlabelled values are HSE06's. A level at or just beyond an edge is of a localised state, and may lie inside the real gap, above all where HSE06's is too narrow. Another functional's values are for the same charges, from its own valence band, and may lie outside its own gap. They're left out where no such state was obtained in it, or its lowest isn't counted. A state isn't counted if a carrier has over 30% of its weight spread on the far half of the atoms, so shallow, hydrogen-like levels are missing, and such a donor or acceptor shows as charged across the gap. Nor is one in which the host breaks down at an extreme charge, by joining its anions with more holes than the parts bring or by further atoms leaving their sites, though most that have a milder charge's shape do count, as do most pairs with v_O at +2. Such states weren't searched in full. A state's energy is its cell's less the perfect cell's, with its electrons exchanged at the valence band's top and no reservoir for its atoms. Its nearest atoms are in Å from its middle. An atom's moment is the spin in its share of the cell, which can be a neighbour's dangling bond's. A small v is a vacancy.", "notes_with_values_in_HSE06_unless_they_name_another_method": [], "band_gap_eV": {"HSE06": 1.35, "r2SCAN": 0.96}, "binding_energies": {"at_fixed_charge": [{"reaction": "Zn_Ga(-1) + H_i(+1) → Zn_Ga–H_i(0)", "binding_eV": {"HSE06": 0.74, "r2SCAN": 0.72, "r2SCAN_in_the_large_cell": 0.72}}], "by_fermi_level_in_HSE06": [{"fermi_level": "the valence band's top", "reaction": "Zn_Ga(-1) + H_i(+1) → Zn_Ga–H_i(0)", "binding_eV": {"HSE06": 0.74}}, {"fermi_level": "mid-gap", "reaction": "Zn_Ga(-1) + H_i(+1) → Zn_Ga–H_i(0)", "binding_eV": {"HSE06": 0.74}}, {"fermi_level": "the conduction band's bottom", "reaction": "Zn_Ga(-1) + H_i(-1) → Zn_Ga–H_i(0) + 2 e⁻", "binding_eV": {"HSE06": -0.14}}], "between_neutral_defects_in_HSE06": {"binding_eV": {"HSE06": 2.09}, "with_their_carriers_in_the_crystal": ["Zn_Ga(-1)", "H_i(+1)"]}}, "stable_charges_in_HSE06": [0], "charge_transition_levels": [], "levels_at_or_just_beyond_an_edge_in_HSE06": [{"transition": "(0/-2)", "above_valence_band_eV": {"HSE06": 1.45, "r2SCAN": 1.22, "r2SCAN_in_the_large_cell": 1.23}, "below_conduction_band_in_HSE06_eV": -0.1}], "parts_alone": {"Zn_Ga": {"stable_charges_in_HSE06": [-1], "charge_transition_levels": []}, "H_i": {"stable_charges_in_HSE06": [1, -1], "charge_transition_levels": [{"transition": "(+1/-1)", "above_valence_band_eV": {"HSE06": 0.91, "r2SCAN": 0.7, "r2SCAN_in_the_large_cell": 0.7}, "below_conduction_band_in_HSE06_eV": 0.44}], "levels_of_metastable_charges_between": [{"transition": "(0/-1)", "above_valence_band_eV": {"HSE06": 0.43, "r2SCAN": 0.3, "r2SCAN_in_the_large_cell": 0.31}, "below_conduction_band_in_HSE06_eV": 0.92}]}}, "states": [{"method": "HSE06, with r²SCAN's change to the finer mesh in its energy", "charge": 0, "stable_for_fermi_levels_eV": [0.0, 1.35], "net_spin_μB": 0, "structure": "One Zn lies 0.57 Å from a 4-fold site of Ga, with 1 H at 1.88 Å and 3 As at 2.39 Å. One H lies between the sites, with 1 As at 1.51 Å. Those two atoms are 1.88 Å apart.", "energy_eV": {"HSE06": 449.676}, "of_which_Kumagai_Oba_correction_eV": 0, "nearest_atoms": ["Zn -0.53 -0.56 -0.54", "H 0.53 0.56 0.54", "As 1.42 1.41 1.42", "As 1.24 -1.68 -1.67", "As -1.67 -1.68 1.24", "As -1.66 1.22 -1.67", "Ga -0.25 2.69 2.70", "Ga 2.70 2.69 -0.25", "Ga 2.70 -0.26 2.69"], "next_state_found": {"method": "HSE06", "higher_by_eV": {"HSE06": 0.39}, "net_spin_μB": 0, "structure": "One Zn lies on a 4-fold site of Ga, with 4 As at 2.42 to 2.47 Å. One H lies between the sites, with 1 As at 1.55 Å and 1 Ga at 1.85 Å. Those two atoms are 3.49 Å apart. Of the host's other atoms, these have drawn apart: Ga–As from 2.45 to 3.26 Å."}}, {"method": "HSE06, with r²SCAN's change to the finer mesh in its energy", "charge": -2, "stable_for_fermi_levels_eV": null, "net_spin_μB": 0, "structure": "One Zn lies on a 4-fold site of Ga, with 4 As at 2.44 to 2.45 Å and 1 H at 2.56 Å. One H lies between the sites, with 1 Ga at 1.65 Å. Those two atoms are 2.56 Å apart.", "energy_eV": {"HSE06": 452.57}, "of_which_Kumagai_Oba_correction_eV": 0.35}], "search": {"charges_tried": [-4, -3, -2, -1, 0, 1, 2], "r2SCAN_relaxations_in_the_small_cell": 306, "r2SCAN_relaxations_in_the_main_cell": 21, "HSE06_relaxations": 3}, "host_crystal": {"lattice": "relaxed in r²SCAN", "primitive_cell_Å": ["2.8335 -2.8335 0.0000", "-2.8335 0.0000 -2.8333", "2.8335 2.8335 0.0000"], "atoms_Å": ["Ga 0.0000 0.0000 0.0000", "As 1.4167 -1.4167 -1.4167"], "static_permittivity_in_r2SCAN_xx_yy_zz": [13.6, 13.6, 13.6], "supercells": {"small": {"atoms": 64, "nearest_image_Å": 11.3}, "main": {"atoms": 216, "nearest_image_Å": 17.0, "matrix": [[3, 6, 3], [3, 0, 3], [3, 0, -3]], "k_point": [0.23, -0.23, -0.25]}, "large": {"atoms": 440, "nearest_image_Å": 23.7}}}, "run_times": ["search of many r²SCAN relaxations, four at a time, in the small cell, 11 runs (64 to 65 atoms): 637 to 1,972 s each on 16 vCPUs (AMD EPYC).", "r²SCAN relaxation, in the main cell: 72 s on 32 vCPUs (AMD EPYC).", "r²SCAN relaxation, in the main cell, 21 runs: 7 to 25 s each on one H100.", "HSE06 band edges, in the primitive cell (2 atoms): 15 s on 32 vCPUs (AMD EPYC).", "r²SCAN band edges, in the primitive cell, 2 runs (2 atoms): 6 to 25 s each on 32 vCPUs (AMD EPYC).", "HSE06 relaxation, in the main cell, 4 runs: 16 to 20 s each on one H100.", "r²SCAN single point, in the main cell on 2×2×2 k-points: 273 s on 32 vCPUs (AMD EPYC).", "r²SCAN single point, in the main cell on 2×2×2 k-points, 7 runs: 11 to 21 s each on one H100.", "r²SCAN single point, in the main cell, 2 runs: 5 to 6 s each on one H100.", "r²SCAN relaxation, in the large cell, 3 runs: 14 to 20 s each on one H100."]}